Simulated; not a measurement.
{"formula": "KNbPdTe3", "space_group": "P2_1/m", "property": "surface energy and work function", "of": {"face": "(1 0 -1)", "termination": "PdTe, with Te at 1.40 Å beneath it as cut"}, "method": {"name": "r²SCAN+rVV10 on a slab", "program": "dft", "known_error": "In our r²SCAN tests, work functions were 0.2 eV too low on average and up to 0.7 (37 faces of 16 crystals), and five elements' mean surface energies within 21% of measurement; compounds' are untested."}, "notes": ["The surface stress is rough: in our test on one face of a metal, it went from 0.8 to 1.9 N/m with the mesh and the thickness.", "The cut breaks 9.5 K–Te (3.46 Å), 4.8 Pd–Pd (2.99 Å) and 4.8 Pd–Te (2.76 Å) bonds per nm², for the two new faces together.", "The slab is bare and stoichiometric. A learned potential (PET-OMat) chose its cut and starting positions, from which r²SCAN+rVV10 relaxed it. A reconstruction may have been missed, and no other thickness was tried.", "The values leave out spin–orbit coupling."], "caution": "The crystal's structure or ground state is in some doubt; see the notes after the results.", "structure": {"cell": {"a": 8.687, "b": 3.936, "c": 10.664, "beta": 114.15}, "sites": [["K", "2e", 0.0178, 0.25, 0.2912], ["Pd", "2e", 0.5328, 0.25, 0.6137], ["Nb", "2e", 0.4639, 0.25, 0.1815], ["Te", "2e", 0.3319, 0.25, 0.8807], ["Te", "2e", 0.7001, 0.25, 0.4422], ["Te", "2e", 0.7818, 0.25, 0.8636]], "relaxed_in": "r²SCAN+rVV10", "starting_structure": "a calculated one from the Open Quantum Materials Database", "slab": {"atoms": 24, "thickness_A": 15.9, "surface_cell": {"a": 3.94, "b": 10.65, "gamma": 90.0}}}, "values": {"surface_energy_J_per_m2": 0.5, "work_function_eV": 4.06, "tensile_surface_stress_averaged_over_directions_N_per_m": -0.2, "outer_atoms_move_out_from_slab_middle_A": {"Te": -0.01, "Pd": -0.38}}, "ground_state": {"method": "r²SCAN+rVV10", "program": "dft", "energy_above_hull_meV_per_atom": 0, "magnetic_order": "none"}, "notes_on_the_results": {"notes": ["The remaining notes are on the crystal's structure and ground state.", "The ground state's bands, in r²SCAN+rVV10, touch or overlap only slightly, and that functional can close a real gap."]}, "run_times": {"this_property": ["The learned potential PET-OMat, first guess at the structure, which DFT may not use (12 atoms): 9 s on 4 vCPUs (AMD EPYC).", "The learned potential PET-OMat, screening and relaxations of candidate slabs, 3 runs (at most 112 atoms): from 37 s (1 face) to 2.8 min (13 faces) on 16 vCPUs, summing to 4.5 min.", "r²SCAN+rVV10 relaxation in a fixed cell, 3 runs (24 atoms, cell with vacuum): from 6.5 min (50 k-points, 7 steps) to 10 min (40 k-points, 7 steps) on 16 vCPUs, summing to 24 min.", "r²SCAN+rVV10 single point, 6 runs: from 63 s (12 atoms, 686 k-points) to 2.4 min (24 atoms, 84 k-points, cell with vacuum) on 16 vCPUs (AMD EPYC), summing to 9.8 min.", "Together these used 10 vCPU-hours.", "These runs were for 3 cuts of its faces together."]}}